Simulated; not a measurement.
{"formula": "Rb2Y2ZrSe6", "space_group": "C2/m", "property": "spin–orbit splittings at the band edges", "method": {"name": "r²SCAN with spin–orbit coupling", "program": "dft", "known_error": "In our tests on 11 semiconductors with no atom heavier than tellurium, r²SCAN's split-off energies were typically 5% under the measured ones (in Carrier and Wei, arXiv:cond-mat/0403409), while its gaps are usually too narrow, and its spin splittings have had only one test against measurement (Sakano et al., arXiv:1205.3005)."}, "notes": ["The bands, and so the gap, were made self-consistent with spin–orbit coupling, with no atom moved.", "The crystal has an inversion, which with time reversal keeps every level twofold, so no band's spins are split.", "Coordinates of k are in the reciprocal axes of the conventional cell.", "The remaining notes are on the crystal's structure and ground state.", "The gap in r²SCAN+rVV10 is typically 20 to 30% too narrow, by our tests."], "caution": "Some of these results are doubtful; see the notes after them.", "values": {"r²SCAN_gap_without_the_coupling_eV": 1.79, "r²SCAN_gap_with_the_coupling_eV": 1.65, "valence_top_at": "Γ", "conduction_bottom_at": "zone-boundary point k = (0, 1, 0)", "valence_spin_splitting_meV": 0, "valence_spin_splitting_coefficient_α_eV_Å": 0, "conduction_spin_splitting_meV": 0, "conduction_spin_splitting_coefficient_α_eV_Å": 0}, "structure": {"cell": {"a": 7.038, "b": 12.133, "c": 8.403, "beta": 106.74}, "sites": [["Rb", "4g", 0, 0.1707, 0], ["Y", "4h", 0, 0.3331, 0.5], ["Zr", "2c", 0, 0, 0.5], ["Se", "4i", 0.2519, 0, 0.3076], ["Se", "8j", 0.2266, 0.1584, 0.6935]], "relaxed_in": "r²SCAN+rVV10", "starting_structure": "a calculated one from the Alexandria database"}, "ground_state": {"method": "r²SCAN+rVV10", "program": "dft", "energy_above_hull_meV_per_atom": 2, "magnetic_order": "none"}, "notes_on_the_results": {"notes": ["Without the coupling, the valence edge at Γ has three levels within 535 meV. With it, the second pair of levels there lies 212 meV lower than the first, and the third 752 meV lower. The closest fit to one threefold level has a split-off energy of 417 meV. That doesn't count as a value, since levels so far apart may be unrelated, and fit by chance.", "Without the coupling, the conduction edge isn't a threefold level that lies clear of the other bands, so it gets no split-off energy."]}, "run_times": {"this_property": ["r²SCAN single point, 2 runs (11 atoms): 13 s (24 k-points) and 32 s (108 k-points) on 4 vCPUs (Intel Xeon).", "r²SCAN single point with band energies (11 atoms, 24 k-points, bands at 77 k-points): 12 s on 16 vCPUs (Intel Xeon).", "r²SCAN single point with band energies (11 atoms, 24 k-points, bands at 10 k-points): 13 s on 4 vCPUs (Intel Xeon).", "r²SCAN+SOC single point with band energies (11 atoms, 24 k-points, with a search for the band edges over many further k-points): 32 s on 16 vCPUs (Intel Xeon).", "Together these used 16 vCPU-minutes."]}}